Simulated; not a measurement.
{"formula": "Sr2Ta2O7", "space_group": "Fd-3m", "property": "large polarons", "method": {"name": "r²SCAN, by Fröhlich's model and Feynman's solution of it, from the band masses, the Born charges and the vibrations at Γ", "program": "dft", "known_error": "In our tests on six simple semiconductors and halides, the electrons' coupling lay within 20% of the value that follows from measurements in five (listed by Devreese, arXiv:cond-mat/0004497) and was half of it in CuCl (whose measured phonon we took from memory), and holes, edges of d or f bands and compounds of Pb, Bi or Po weren't tested."}, "notes": ["Spin–orbit coupling is left out. Where an edge is made of the levels of Ta, other than s levels, it can change that carrier's mass severalfold, and the other values change with the mass.", "Masses are in electron masses, at the polar phonons' energy from each band edge, and α is the Fröhlich coupling. The model leaves out short-range forces, which can trap a carrier whatever its α.", "The remaining notes are on the crystal's structure and ground state.", "The gap in r²SCAN is typically 20 to 30% too narrow, by our tests."], "caution": "The crystal's structure or ground state is in some doubt; see the notes after the results.", "values": {"electron_frohlich_coupling": 2.69, "electron_polaron_binding_meV": 205, "electron_polaron_mass_m_e": 1.6, "hole_frohlich_coupling": 3.89, "hole_polaron_binding_meV": 302, "hole_polaron_mass_m_e": null, "mean_longitudinal_polar_phonon_meV": 73}, "structure": {"origin_choice": 2, "cell": {"a": 10.64}, "sites": [["Sr", "16c", 0, 0, 0], ["Ta", "16d", 0.5, 0.5, 0.5], ["O", "8a", 0.125, 0.125, 0.125], ["O", "48f", 0.4378, 0.125, 0.125]], "relaxed_in": "r²SCAN", "starting_structure": "a guess, made by putting other elements into another crystal's structure, and relaxing or resizing it with learned potentials"}, "ground_state": {"method": "r²SCAN", "program": "dft", "energy_above_hull_meV_per_atom": 56, "magnetic_order": "none"}, "notes_on_the_results": {"notes": ["ε∞ is 4.53 and ε₀ is 94.5, and 1/ε∞ − 1/ε₀, as a mean over directions, is 0.210. The longitudinal polar modes that screen most lie between 27 and 91 meV. One mean stands for them only roughly.", "Electrons, at Γ: the conductivity mass is 0.94, and α uses ⟨√m⟩² = 0.83, over 2 bands. Summed over the polar modes, α is 2.69, and with a mean phonon of 73 meV the length √(ħ/2mω) is 7.9 Å. The polaron is bound by 205 meV, and its mass is 1.6. The bands' mixing, which is left out, would make the polaron heavier.", "Holes, at Γ: the conductivity mass is 2.1, and α uses ⟨√m⟩² = 1.7, over 3 bands. Summed over the polar modes, α is 3.89, and with a mean phonon of 73 meV the length √(ħ/2mω) is 5.5 Å. The polaron is bound by 302 meV, and its mass is 5.1. The bands' mixing, which is left out, would make the polaron heavier. By direction and band, the masses run from about 0.80 to 3.0 or more, so one mass stands for them only roughly. So heavy a carrier, with so short a length, may really be a small polaron, which this model doesn't describe. The band is no ellipsoid, and by a rough estimate its warping could change the polaron's mass by over a fifth. So the polaron's mass counts as no value.", "Each band within 0.12 eV of an edge is calculated out to 0.4 Å⁻¹ from it, and interpolated smoothly between the calculated directions. The conductivity mass is from the carriers' mean squared speed in those bands, by Boltzmann's weights. Their kT is set to two fifths of the phonons' energy, so that a parabolic band's current would be carried at that energy.", "For the coupling and the range of masses, a band is taken as a parabola in each direction, which understates α and the polaron's mass where it flattens further out. Where it doesn't reach the phonons' energy, the parabola is fitted where it comes nearest to that, and is rough. In the coupling, a split-off band counts by its Boltzmann factor at 300 K, or is left out if it's over 0.04 eV away and flat in some direction. A polaron's mass is the conductivity mass times the factor that Feynman's whole solution gives for the ellipsoid that best fits its band.", "The remaining notes are on the crystal's structure and ground state.", "The crystal lies 56 meV per atom above another structure of this formula, one from the Materials Project in space group Cmc2_1."]}, "run_times": {"this_property": ["r²SCAN DFPT Γ-point phonons, permittivity and Born charges with their ground state (22 atoms, 4×4×4 k-mesh, further k-points of its own for the field's response): 85 s on 16 vCPUs (Intel Xeon).", "r²SCAN single point with band energies (22 atoms, 3×3×3 k-mesh, bands at 49 k-points): 22 s on 16 vCPUs (Intel Xeon).", "Together these used 29 vCPU-minutes."]}}